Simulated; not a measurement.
{"formula": "RbMnH2Cl8", "space_group": "P-1", "property": "relaxed structure and formation energy", "method": {"name": "r²SCAN+U+rVV10 (U = 1.7 eV on Mn)", "program": "dft", "known_error": "On oxides and halides with a U in our tests, it missed measured formation enthalpies by 0.03 eV per atom and volumes by 2% on average. Its competing phases and elements may have used any of our builds. Put on one zero, their energies agreed within 0.13 meV per atom in nine of ten, but about one magnetic run in fifty ended in another state."}, "notes": ["A learned potential took the relaxation's first steps, and DFT finished it. No distortion of lower symmetry was looked for, except any that an order of spins or orbitals brings, so the crystal may be unstable against one.", "The hull is built from a list of measured and predicted phases of these elements, in the same method. Most of those were relaxed by a learned potential and then loosely by DFT, which in a few left the potential's cell as it was.", "The energies of the metals with a U, and of O₂, F₂ and Cl₂, each have a shift that is fitted to measured formation enthalpies.", "A label such as Cl1 counts that element's sites, in the structure's order.", "The formation energy is relative to bcc Rb, Mn's fitted energy, H₂ molecules and Cl₂'s fitted energy.", "Our list of phases has no other structure of this formula, so none was compared.", "Its gap is called direct or indirect in the zone of the magnetic cell, which is twice as large as the crystal's primitive cell and folds its bands.", "In our tests on five chlorides and bromides, the gap in r²SCAN with a U was up to 1.5 eV too narrow.", "r²SCAN+U+rVV10 can choose the wrong magnetic order, or give one to a crystal that really has none."], "caution": "Some of these results are doubtful; see the notes after them.", "values": {"formation_energy_eV_per_atom": -0.937, "energy_above_hull_meV_per_atom": 90, "band_gap_eV": 0.49, "gap_is_direct": false, "least_direct_gap_eV": 0.5, "density_g_per_cm3": 2.47, "volume_Å3_per_atom": 23.83, "magnetic_order": "antiferromagnetic", "kind_of_order_is_decided_in_this_method": true, "net_moment_μB_per_formula_unit": 0.0, "dimensions_of_bonding": 3, "is_polar": false, "nearest_neighbours_Å": {"H–Cl": 1.31, "Mn–Cl": 2.25, "Rb–Cl": 3.3}, "neighbours": {"Rb": "10 Cl at 3.30 to 3.85 Å [2 more Cl at 4.07 Å]", "Mn": "6 Cl (2 at 2.25 and 4 at 2.30 Å) [MnCl₆ octahedron]", "H": "1 Cl at 1.31 Å, facing 1 Cl at 2.13 Å (Cl–H···Cl 158°)", "Cl1": "1 H at 2.13 Å (bonded to another atom), 1 Mn at 2.30 Å and 2 Rb at 3.33 and 3.85 Å", "Cl2": "1 Mn at 2.25 Å and 1 Rb at 3.30 Å", "Cl3": "1 Mn at 2.30 Å and 1 Cl at 2.68 Å (Mn–Cl–Cl 107°)", "Cl4": "1 H at 1.31 Å and 2 Rb at 3.40 and 3.47 Å (Rb–Cl–Rb 120°)"}, "lowest_mixture_of_other_formulas": [{"formula": "Rb2MnCl6", "space_group": "Fm-3m", "share_of_atoms": 0.375, "formation_energy_eV_per_atom": -1.671, "structure_is_from": "the Materials Project"}, {"formula": "HCl", "space_group": "Cmc2_1", "share_of_atoms": 0.333, "formation_energy_eV_per_atom": -0.576, "structure_is_from": "the Materials Project"}, {"formula": "MnCl3", "space_group": "P-1", "share_of_atoms": 0.167, "formation_energy_eV_per_atom": -1.253, "structure_is_by_analogy": true}, {"formula": "Cl2", "share_of_atoms": 0.125}], "energy_above_that_mixture_meV_per_atom": 90}, "structure": {"cell": {"a": 5.952, "b": 6.437, "c": 7.779, "alpha": 74.76, "beta": 85.81, "gamma": 84.84}, "sites": [["Rb", "1a", 0, 0, 0], ["Mn", "1g", 0, 0.5, 0.5], ["H", "2i", 0.3125, 0.3354, 0.1604], ["Cl", "2i", -0.0145, 0.4793, 0.211], ["Cl", "2i", 0.1662, 0.1624, 0.5749], ["Cl", "2i", 0.3401, 0.6537, 0.4316], ["Cl", "2i", 0.4634, 0.1978, 0.1115]], "relaxed_in": "r²SCAN+U+rVV10 (U = 1.7 eV on Mn)", "before_relaxation": {"source": "a calculated one from the Alexandria database", "space_group": "P-1", "cell": {"a": 6.233, "b": 7.829, "c": 8.471, "alpha": 68.47, "beta": 76.5, "gamma": 76.21}, "sites": [["Rb", "1a", 0, 0, 0], ["Mn", "1g", 0, 0.5, 0.5], ["H", "2i", 0.2903, 0.2933, 0.1684], ["Cl", "2i", 0.0928, 0.5328, 0.2119], ["Cl", "2i", 0.1721, 0.2033, 0.5663], ["Cl", "2i", 0.3103, 0.6217, 0.4823], ["Cl", "2i", 0.3977, 0.1417, 0.1305]]}}, "notes_on_the_results": {"notes": ["The crystal's relaxation moved far from the starting structure.", "The crystal's strongest bonds, judged by their lengths, formed layers before its relaxation, and now form a three-dimensional network. A bond that joins them, Rb–Cl, has shortened from 5.30 to 3.85 Å.", "Occupations of the d shells' natural orbitals, out of 1 for each spin, with U = 1.7 eV on Mn: Mn, majority 1.00 × 2, 0.99, 0.65, 0.64 and minority 0.33, 0.30, 0.11, 0.10, 0.09."]}, "run_times": {"relaxation_and_ground_state": ["The learned potential PET-OMat, first guess at the structure, which DFT may not use (12 atoms): 7 s on 4 vCPUs (AMD EPYC).", "r²SCAN+U+rVV10 single point, 21 runs (spin-polarised): from 5 s (12 atoms, 72 k-points, light settings) to 37 s (24 atoms, 48 k-points, light settings) on 16 vCPUs, summing to 5.4 min.", "r²SCAN+U+rVV10 relaxation, 5 runs (spin-polarised): from 24 s (12 atoms, 72 k-points, 4 steps) to 78 s (24 atoms, 80 k-points, 5 steps) on 16 vCPUs (Intel Xeon), summing to 4.0 min.", "r²SCAN+U+rVV10 single point, 47 runs (spin-polarised, light settings): from 28 s (24 atoms, 12 k-points) to 4.4 min (24 atoms, 48 k-points) on 4 vCPUs (Intel Xeon), summing to 51 min.", "r²SCAN+U+rVV10 single point, 9 runs (spin-polarised): from 9 s (24 atoms, 12 k-points, light settings) to 64 s (24 atoms, 84 k-points) on 16 vCPUs (Intel Xeon), summing to 4.0 min.", "r²SCAN+U+rVV10 relaxation, 5 runs (spin-polarised): from 39 s (12 atoms, 144 k-points, 2 steps) to 90 s (24 atoms, 72 k-points, 2 steps) on 16 vCPUs (Intel Xeon), summing to 4.8 min.", "r²SCAN+U+rVV10 relaxation (12 atoms, 72 k-points, spin-polarised, 10 steps): 2.4 min on 4 vCPUs (Intel Xeon).", "r²SCAN+U+rVV10 search for the lowest filling of the orbitals (24 atoms, 9 k-points, spin-polarised, light settings): 45 s on 4 vCPUs (Intel Xeon).", "r²SCAN+U+rVV10 single point with band energies, 2 runs (24 atoms, 84 k-points, spin-polarised): 70 s (bands at 45 k-points) and 2.3 min (bands at 180 k-points) on 16 vCPUs (Intel Xeon).", "Together these used 9.4 vCPU-hours."]}}